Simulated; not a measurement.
{"formula": "SiSeS", "space_group": "P2_1/c", "property": "band gap", "method": {"name": "HSE06, without phonons or spin–orbit coupling, but for the values that name the coupling", "program": "dft", "known_error": "In our tests on 150 semiconductors to which it gave 1 to 4 eV, HSE06 missed the measured gap by 0.3 eV on average, and was up to about 1 eV too narrow in ionic ones."}, "notes": ["HSE06's band edges were sought on its k-mesh, at points where the ground state's bands lie at or near their edges, and where its own levels pointed to a narrower gap. So a place that symmetry doesn't fix is usually taken from those bands, and is only rough.", "Coordinates of k are in the reciprocal axes of the conventional cell."], "structure": {"cell": {"a": 6.657, "b": 7.685, "c": 6.173, "beta": 108.12}, "sites": [["Si", "4e", 0.1267, 0.1316, 0.1242], ["Se", "4e", 0.2684, 0.129, 0.5122], ["S", "4e", 0.2099, 0.6148, 0.5143]], "relaxed_in": "r²SCAN+rVV10", "starting_structure": "a calculated one, made by putting other elements into a structure from the Materials Project or the Crystallography Open Database and relaxing it with the learned potential PET-OMat"}, "values": {"band_gap_eV": 3.7, "gap_type": "indirect, but nearly direct", "valence_top_at": "near k = (0.16, 0.35, −0.26)", "conduction_bottom_at": "near k = (0.38, 0, −0.52)", "least_direct_gap_eV": 3.72, "least_direct_gap_at": "Γ", "band_gap_with_spin_orbit_eV": 3.69}, "ground_state": {"method": "r²SCAN+rVV10", "program": "dft", "energy_above_hull_meV_per_atom": 5, "band_gap_eV": 3.07, "magnetic_order": "none"}, "notes_on_the_results": {"notes": ["The gap with spin–orbit coupling is HSE06's, less the 0.01 eV that the coupling takes from the gap in r²SCAN on this structure."]}, "run_times": {"this_property": ["HSE06 single point with band energies (12 atoms, 20 k-points, bands at 3 k-points): 13 s on 16 vCPUs (AMD EPYC).", "r²SCAN single point, 2 runs (12 atoms): 4 s (36 k-points) and 11 s (144 k-points) on 4 vCPUs (AMD EPYC).", "r²SCAN single point with band energies (12 atoms, 36 k-points, bands at 99 k-points): 10 s on 16 vCPUs (Intel Xeon).", "r²SCAN single point with band energies, 2 runs (12 atoms, 36 k-points): 9 s (bands at 15 k-points) and 15 s (bands at 47 k-points) on 4 vCPUs.", "r²SCAN+SOC single point with band energies (12 atoms, 36 k-points, with a search for the band edges over many further k-points): 11 s on 16 vCPUs (AMD EPYC).", "Together these used 12 vCPU-minutes.", "Of these, the runs added for a study of the band edges with spin–orbit coupling (methods run: r²SCAN, r²SCAN+SOC) used 8.2 vCPU-minutes.", "A calculation may also rest on runs that weren't added for it."]}}